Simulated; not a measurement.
{"formula": "DyPt2In", "space_group": "P6_3/mmc", "property": "orbital make-up of the electronic states", "method": {"name": "r²SCAN, with Löwdin's projections of the states", "program": "our DFT code", "known_error": "In our tests on 61 crystals, our DFT code and VASP agreed within 0.05 eV on a centre and 1 point on a share nine times in ten, but another choice of orbitals often changes a share by 10 to 60% of itself, and typically moves a centre by 0.1 eV, or by 0.3 for an early metal's d and 0.7 for a metal's p."}, "notes": ["Our DFT code projects the states on free atoms' orbitals, made orthogonal by Löwdin's method, and our own script averages over energy, so counts and shares are approximate.", "A shell's centre is the mean energy of the middle 80% of its filled states, over all its element's atoms, and its marks are the means around their 10% and 90% points. Its count includes its share of the bonds, so a formally empty shell has one too.", "Energies are from the Fermi level, and states are counted down to −12 eV, or −17 for Dy 5d, In 5s and In 5p. A shell may have gaps between its marks, so its centre is a mean and needn't be a level. Weight in a distant band can pull a mark far out, and the centre too.", "Densities of states are of both spins, and are converged to about 5%, except beside narrow peaks and in dips. Those at the Fermi level are averaged over about 0.1 eV, so beside a steep edge they take in its tail.", "The rest of the states lies in shells that aren't named, such as most elements' outer s, or in no orbital, as between the atoms. Most metals' empty p shells aren't projected on, so their neighbours' counts and shares take in part of that weight.", "The d shell of Dy is wide enough to take in part of the neighbours' states, so its weight in the filled states and at the Fermi level can be too high.", "These states are calculated without spin–orbit coupling, which would split In 5p and Pt 5d.", "The remaining notes are on the crystal's structure and ground state.", "Dy is calculated as trivalent, with its 4f electrons held in the core, so their moment and levels are left out. Its PAW file is pslibrary's, regenerated with an added f projector that was set by agreement with VASP.", "The ground state's values with spin–orbit coupling are our DFT code's without it, plus the changes that VASP finds in r²SCAN, since our DFT code can't add it with our PAW files that hold 4f electrons in the core."], "caution": "The crystal's structure or ground state is in some doubt; see the notes after the results.", "values": {"filled_shells": {"Dy 5d": {"electrons_per_atom": 2.1, "centre_eV": -2.94, "lower_mark_eV": -6.1, "upper_mark_eV": -0.4}, "Pt 5d": {"electrons_per_atom": 9.0, "centre_eV": -3.28, "lower_mark_eV": -4.8, "upper_mark_eV": -1.7}, "In 5s": {"electrons_per_atom": 1.2, "centre_eV": -6.32, "lower_mark_eV": -8.3, "upper_mark_eV": -1.4}, "In 5p": {"electrons_per_atom": 2.1, "centre_eV": -3.55, "lower_mark_eV": -6.1, "upper_mark_eV": -0.5}}, "states_at_the_fermi_level_per_eV_per_atom": 0.53, "mean_states_per_eV_per_atom_in_ranges_from_the_fermi_level": {"−1.5 to 0 eV": 0.46, "−0.3 to 0 eV": 0.41, "0 to 0.3 eV": 0.55, "0 to 1.5 eV": 0.42}, "shares_at_the_fermi_level_percent": {"In 5p": 35, "Dy 5d": 27, "Pt 5d": 21, "In 5s": 2, "the rest": 14}, "states_at_the_fermi_level_per_eV_per_atom_of_its_element": {"Dy 5d": 0.58, "Pt 5d": 0.22, "In 5s": 0.048, "In 5p": 0.74}}, "structure": {"cell": {"a": 4.54, "c": 8.992}, "sites": [["Dy", "2c", "1/3", "2/3", 0.25], ["Pt", "4f", "1/3", "2/3", 0.5915], ["In", "2a", 0, 0, 0]], "relaxed_in": "r²SCAN", "starting_structure": "a calculated one from the Materials Project"}, "ground_state": {"method": "r²SCAN", "program": "our DFT code", "energy_above_hull_meV_per_atom": 0, "magnetic_order_without_4f_moments": "none"}, "notes_on_the_results": {"notes": ["Within 1.5 eV of the Fermi level the density of states, per eV and atom and averaged over about 0.1 eV, is highest (0.89) at the lower end of that range. Within 1.5 eV of the Fermi level it is lowest (0.16) at +0.90 eV.", "The remaining notes are on the crystal's structure and ground state.", "Learned potentials relaxed some other structures of this formula and put them higher, and DFT didn't calculate them, so one may still be lower."]}, "run_times": {"this_property": ["Our DFT code, r²SCAN single point with density of states (8 atoms, 324 k-points, 2,312-point k-mesh for the density of states): 40 s on 4 vCPUs (AMD EPYC)."]}}